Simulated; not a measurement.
{"material": "AlN with B on 16.7% of the cation sites, stress-free", "series": ["AlN with 8 X on cation sites, in a cell of 48 formula units, stress-free: the element X changes", "AlN with n B on cation sites, in a cell of 48 formula units, stress-free: the number n changes", "Wurtzites with 8 B on cation sites, in a cell of 48 formula units, stress-free: the host changes", "AlN with 8 B on cation sites, in a cell of 48 formula units, stress-free: the dopants' arrangement changes"], "method": "Plane-wave PAW DFT in our DFT code, with static nuclei, in a neutral periodic cell of 48 formula units, Al40B8N48. Structures were searched with the learned potential PET-MAD, which also proposed the steps, and relaxed on r²SCAN+rVV10's forces at the k-point (¼, ¼, ¼). Values in r²SCAN, PBEsol and LDA are each relaxed again in that functional, on its own lattice, and HSE06's are single points on the r²SCAN+rVV10 structures. Energies, gaps and charges are taken on four k-points that include Γ, after a search for lower electronic states, which also tries spin in the main method, and in the others if the gap is narrow. A gap is between the last filled and the first empty level there, a defect's included. The smooth cutoff is centred at 570 eV, or 510 eV in HSE06. The cell's size and c/a are free, and it keeps its hexagonal or cubic shape. The cations are in one fixed quasi-random arrangement. Coordinations are Hoppe's effective ones, with their weighted bond lengths. The layered structure is the wurtzite's own cell, relaxed with each column's mean buckling held at zero, so it needn't be a minimum. Rock salt and zinc blende have a quasi-random arrangement of their own. Two cells' levels are lined up by the mean electrostatic potential at their N atoms. There is no vibrational, surface or interface energy.", "known_errors": ["The checks against measurements give mean differences, for r²SCAN+rVV10 unless another method is named. Our marks were set beforehand. A value's is in brackets, and changes between compositions or stresses have to be within 50% of their size, with 80% going the right way.", "The lattice constant a, against AlScN and GaScN films: 0.8% off on 13 values (mark 1%); the changes are 31% off; 9 of 9 go the right way. This met our marks.", "The ratio c/a, against AlScN, AlBN, GaScN and ZnMgO films: 0.9% off on 20 values (mark 1.5%); the changes are 33% off; 12 of 12 go the right way. This met our marks.", "The HSE06 gap, against AlScN, AlBN, AlYN and ZnMgO films: 12% off on 13 values (mark 10%); the changes are 39% off; 7 of 8 go the right way. This missed our marks.", "The dopant's share past which rock salt is lower than wurtzite, against where it first appears in films: 33% off on 4 values (mark 25%). This missed our marks. It's 49% against 35 to 40% in AlScN, 37% against 58% in ZnMgO, and 19% against 30% in AlCrN.", "Other dopants weren't checked, nor the effects of vacancies or strain.", "VASP's r²SCAN+rVV10 differs by 1% on 7 energies (of 339 meV per formula unit on average).", "In undoped crystals, on 33 energies (of 350 meV per formula unit on average), the differences from the RPA are 3% for r²SCAN+rVV10, 5% for r²SCAN, 9% for PBEsol, 6% for LDA and 4% for HSE06.", "A doped cell's stress-free phases are searched twice, the second time harder. So a lower form may remain.", "Another quasi-random arrangement of the dopants changed 36 energies between phases by 5% on average, and 27 meV per formula unit at most."], "energy_over_the_wurtzite_phase_meV_per_formula_unit": {"layered hexagonal (held flat)": {"r²SCAN+rVV10": 297.8, "r²SCAN": 298.4, "PBEsol": 281.4, "LDA": 290.1, "HSE06": 299.1, "methods_agree_on_the_sign": "yes"}, "rock salt": {"r²SCAN+rVV10": 401.3, "r²SCAN": 426.6, "PBEsol": 338.5, "LDA": 337.8, "HSE06": 399.0, "methods_agree_on_the_sign": "yes"}, "zinc blende": {"r²SCAN+rVV10": 40.3, "r²SCAN": 40.7, "PBEsol": 38.6, "LDA": 38.7, "HSE06": 44.5, "methods_agree_on_the_sign": "yes"}}, "lowest_of_these": {"r²SCAN+rVV10": "wurtzite", "r²SCAN": "wurtzite", "PBEsol": "wurtzite", "LDA": "wurtzite", "HSE06": "wurtzite"}, "changes": {"from": "AlN, stress-free", "the layered hexagonal (held flat) phase's energy over the wurtzite phase's, in meV per formula unit": {"r²SCAN+rVV10": 80.4, "r²SCAN": 71.0, "PBEsol": 96.7, "LDA": 108.9, "HSE06": 83.2, "methods_agree_on_the_sign": "yes"}, "the rock salt phase's energy over the wurtzite phase's, in meV per formula unit": {"r²SCAN+rVV10": 100.4, "r²SCAN": 84.4, "PBEsol": 129.8, "LDA": 143.8, "HSE06": 108.6, "methods_agree_on_the_sign": "yes"}, "the zinc blende phase's energy over the wurtzite phase's, in meV per formula unit": {"r²SCAN+rVV10": -7.6, "r²SCAN": -7.6, "PBEsol": -5.9, "LDA": -6.4, "HSE06": -7.8, "methods_agree_on_the_sign": "yes"}, "the wurtzite phase's gap, in eV": {"r²SCAN+rVV10": 0.1, "r²SCAN": 0.1, "PBEsol": 0.12, "LDA": 0.06, "HSE06": 0.13, "methods_agree_on_the_sign": "yes"}, "the wurtzite phase's last filled and first empty levels, in eV": {"HSE06": [0.33, 0.45]}}, "phases": {"wurtzite": {"search": "PET-MAD relaxed 51 starts, of which 51 kept this phase, and r²SCAN+rVV10 refined 3.", "r²SCAN+rVV10": {"a_A": 3.018, "c_A": 4.843, "c_over_a": 1.604, "mean_u": 0.3812, "least_and_most_buckling_of_a_column_A": [0.5, 0.78], "volume_per_cation_site_A3": 19.1, "by_element": {"Al": {"coordination": 4.0, "bond_A": 1.877, "bader_charge_e": 2.5}, "B": {"coordination": 3.9, "bond_A": 1.649, "bader_charge_e": 2.19}, "N": {"coordination": 3.7, "bond_A": 1.814, "bader_charge_e": -2.45}}}, "r²SCAN": {"a_A": 3.022, "c_A": 4.849}, "PBEsol": {"a_A": 3.025, "c_A": 4.849}, "LDA": {"a_A": 3.002, "c_A": 4.812}, "gap_eV": {"r²SCAN+rVV10": 4.99, "r²SCAN": 5.0, "PBEsol": 4.23, "LDA": 4.48, "HSE06": 5.76}}, "layered hexagonal (held flat)": {"r²SCAN+rVV10": {"a_A": 3.121, "c_A": 4.507, "c_over_a": 1.444, "mean_u": 0.5, "least_and_most_buckling_of_a_column_A": [0.0, 0.0], "volume_per_cation_site_A3": 19.01, "by_element": {"Al": {"coordination": 3.8, "bond_A": 1.887, "bader_charge_e": 2.52}, "B": {"coordination": 2.8, "bond_A": 1.514, "bader_charge_e": 2.26}, "N": {"coordination": 3.0, "bond_A": 1.746, "bader_charge_e": -2.47}}}, "r²SCAN": {"a_A": 3.12, "c_A": 4.542}, "PBEsol": {"a_A": 3.134, "c_A": 4.482}, "LDA": {"a_A": 3.114, "c_A": 4.422}, "gap_eV": {"r²SCAN+rVV10": 3.74, "r²SCAN": 3.78, "PBEsol": 3.07, "LDA": 3.15, "HSE06": 4.51}, "last_filled_and_first_empty_levels'_shifts_from_the_wurtzite_phase_eV": {"HSE06": [1.07, -0.18]}}, "rock salt": {"search": "PET-MAD relaxed 67 starts, of which 67 kept this phase, and r²SCAN+rVV10 refined 3.", "r²SCAN+rVV10": {"a_A": 4.041, "volume_per_cation_site_A3": 16.5, "by_element": {"Al": {"coordination": 5.6, "bond_A": 2.008, "bader_charge_e": 2.54}, "B": {"coordination": 2.9, "bond_A": 1.488, "bader_charge_e": 2.26}, "N": {"coordination": 3.7, "bond_A": 1.786, "bader_charge_e": -2.49}}}, "r²SCAN": {"a_A": 4.047}, "PBEsol": {"a_A": 4.05}, "LDA": {"a_A": 4.015}, "gap_eV": {"r²SCAN+rVV10": 3.81, "r²SCAN": 3.85, "PBEsol": 3.11, "LDA": 3.1, "HSE06": 4.56}, "last_filled_and_first_empty_levels'_shifts_from_the_wurtzite_phase_eV": {"HSE06": [0.6, -0.6]}}, "zinc blende": {"search": "PET-MAD relaxed 51 starts, of which 51 kept this phase, and r²SCAN+rVV10 refined 2.", "r²SCAN+rVV10": {"a_A": 4.246, "volume_per_cation_site_A3": 19.14, "by_element": {"Al": {"coordination": 4.0, "bond_A": 1.877, "bader_charge_e": 2.49}, "B": {"coordination": 3.9, "bond_A": 1.655, "bader_charge_e": 2.18}, "N": {"coordination": 3.7, "bond_A": 1.817, "bader_charge_e": -2.44}}}, "r²SCAN": {"a_A": 4.251}, "PBEsol": {"a_A": 4.254}, "LDA": {"a_A": 4.221}, "gap_eV": {"r²SCAN+rVV10": 3.73, "r²SCAN": 3.77, "PBEsol": 3.01, "LDA": 3.07, "HSE06": 4.39}, "last_filled_and_first_empty_levels'_shifts_from_the_wurtzite_phase_eV": {"HSE06": [-0.15, -1.52]}}}, "r²SCAN+rVV10_structure_of_the_wurtzite_phase": {"cell_A": [[9.055, 0.0, 0.0], [0.0, 10.456, 0.0], [0.0, 0.0, 9.685]], "fractional_positions": {"Al": "0.9982 0.9982 0.0006; 0.1685 0.2527 0.0001; 0.9991 0.1718 0.2500; 0.1710 0.4237 0.2542; 0.0047 0.9995 0.5002; 0.1726 0.2498 0.5011; 0.9998 0.1662 0.7511; 0.1745 0.4241 0.7437; 0.9949 0.4981 0.0051; 0.1752 0.7462 0.9987; 0.9966 0.6638 0.2504; 0.1754 0.9117 0.2560; 0.0039 0.5020 0.4960; 0.1799 0.7432 0.4990; 0.0024 0.6661 0.7512; 0.1745 0.9105 0.7433; 0.3389 0.0000 0.9995; 0.4995 0.2504 0.9934; 0.3361 0.1640 0.2544; 0.4987 0.4283 0.2527; 0.4936 0.2546 0.5046; 0.3344 0.1702 0.7450; 0.3376 0.5056 0.9895; 0.5014 0.7481 0.0039; 0.4990 0.9098 0.2493; 0.4916 0.7450 0.4921; 0.4977 0.9132 0.7489; 0.8304 0.2493 0.0056; 0.6633 0.1735 0.2441; 0.6575 0.0031 0.4991; 0.8314 0.2523 0.4945; 0.6628 0.1687 0.7545; 0.8267 0.4156 0.7491; 0.6665 0.5000 0.0050; 0.8234 0.7513 0.0053; 0.8259 0.9154 0.2462; 0.6584 0.5002 0.4935; 0.8299 0.7515 0.4960; 0.6551 0.6604 0.7496; 0.8258 0.9172 0.7548", "B": "0.3355 0.9983 0.5040; 0.5016 0.4229 0.7463; 0.3397 0.6552 0.2546; 0.3391 0.5019 0.4975; 0.3407 0.6640 0.7459; 0.6647 0.0000 0.0043; 0.8337 0.4226 0.2578; 0.6682 0.6598 0.2584", "N": "0.0019 0.9958 0.1948; 0.1708 0.2540 0.1946; 0.0022 0.1691 0.4416; 0.1890 0.4256 0.4503; 0.0001 0.9945 0.6941; 0.1659 0.2534 0.6919; 0.9992 0.1672 0.9453; 0.1667 0.4214 0.9398; 0.9832 0.4907 0.2020; 0.1885 0.7371 0.1975; 0.0029 0.6724 0.4418; 0.1879 0.9208 0.4518; 0.9958 0.4995 0.6883; 0.1884 0.7342 0.6937; 0.9971 0.6699 0.9478; 0.1699 0.9147 0.9382; 0.3357 0.9984 0.1888; 0.4956 0.2605 0.1875; 0.3353 0.1475 0.4501; 0.4775 0.4245 0.4441; 0.3366 0.0020 0.6730; 0.4989 0.2727 0.6985; 0.3325 0.1654 0.9368; 0.5021 0.4180 0.9197; 0.3347 0.5191 0.1865; 0.5000 0.7290 0.2036; 0.3353 0.6443 0.4254; 0.4809 0.9214 0.4452; 0.3508 0.5106 0.6835; 0.4818 0.7409 0.6893; 0.3392 0.6689 0.9149; 0.5179 0.9223 0.9474; 0.6628 0.0025 0.1738; 0.8309 0.2722 0.1995; 0.6602 0.1710 0.4375; 0.8326 0.4203 0.4241; 0.6612 0.0020 0.6892; 0.8310 0.2486 0.6885; 0.6662 0.1488 0.9503; 0.8295 0.4145 0.9400; 0.6812 0.5083 0.2052; 0.8111 0.7402 0.1999; 0.6644 0.6674 0.4237; 0.8291 0.9209 0.4389; 0.6487 0.4908 0.6893; 0.8271 0.7475 0.6908; 0.6644 0.6641 0.9397; 0.8137 0.9249 0.9514"}}, "run_times": ["one phase's search with PET-MAD, and its r²SCAN+rVV10 relaxations in our DFT code, 3 runs (96 atoms): 127 to 226 s each on 4 vCPUs (AMD EPYC).", "one phase's search with PET-MAD, and its r²SCAN+rVV10 relaxations in our DFT code, 3 runs (96 atoms): 185 to 214 s each on 8 vCPUs (AMD EPYC).", "one route's r²SCAN+rVV10 relaxations and elastic bands in our DFT code, with starts and steps from PET-MAD (96 atoms): 839 s on 4 vCPUs (AMD EPYC).", "r²SCAN+rVV10 single points in our DFT code, with a search for lower electronic states and Bader charges (96 atoms): 158 s on 16 vCPUs (AMD EPYC).", "the phases, bands and saddle relaxed again in r²SCAN, in our DFT code, with steps from PET-MAD (96 atoms): 477 s on 8 vCPUs (AMD EPYC).", "r²SCAN single points in our DFT code, with a search for lower electronic states (96 atoms): 51 s on 16 vCPUs (AMD EPYC).", "the phases, bands and saddle relaxed again in PBEsol, in our DFT code, with steps from PET-MAD (96 atoms): 392 s on 8 vCPUs (AMD EPYC).", "PBEsol single points in our DFT code, with a search for lower electronic states (96 atoms): 35 s on 16 vCPUs (AMD EPYC).", "the phases, bands and saddle relaxed again in LDA, in our DFT code, with steps from PET-MAD (96 atoms): 443 s on 8 vCPUs (AMD EPYC).", "LDA single points in our DFT code, with a search for lower electronic states (96 atoms): 39 s on 16 vCPUs (AMD EPYC).", "HSE06 single points in our DFT code, with a search for lower electronic states (96 atoms): 27 s on one H200."]}